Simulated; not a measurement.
{"series": "Selective deposition: Ru(EtCp)₂ [bis(ethylcyclopentadienyl)ruthenium], with no inhibitor, on two surfaces. The first is bare Ru(0001), and the second is each member in turn", "what_changes": "the second surface", "about": "These values are gathered from the members' own records, and the series may have further members that aren't given here. A pair of members is compared in the methods that have both. The methods disagree on it if two put it in opposite orders, each by more than any stated margin, and it's otherwise too close to tell if one is within that margin. Signs are counted likewise. A percentage is null where the mean size is within the margin. Agreement between methods doesn't show that they're right.", "quantities": [{"quantity": "log₁₀ of the precursor's uptake on the first surface over that on the second, at 250 °C"}, {"quantity": "the precursor's binding energy on the first clean surface less that on the second, in eV, which is negative where the first binds it more strongly", "methods_and_checks": ["Plane-wave PAW DFT, on periodic slabs. Learned potentials quenched any glass and proposed the poses and paths, and r²SCAN+rVV10 refined the lowest, so it gives the structures, bond lengths and charges. The other functionals' energies are single points on those structures, with hybrids only where the slab has a gap. A lower pose or path may exist, and only a few sorts of first reaction were searched. This method's transition states missed our check against measurements: r²SCAN+rVV10 put 18 of 19, mostly of small molecules on silicon and metals, lower against the gas than experiments do, and was off by 0.38 eV on average (76% of their mean size, or 3.7 decades in a rate at 250 °C), and rev-vdW-DF2 by 0.30 eV (59%). A second check judged r²SCAN+rVV10's mean errors by pass marks that we fixed beforehand. Its measurements are mostly of small molecules, and its desorptions mostly of weakly bound ones, near 200 K. The 55 free-energy barriers to desorption from metals were 22% off, mostly too high, which passes, but is no better than guessing one value for all (rev-vdW-DF2 was 30% off, mostly too low, and misses). Without Au and Ag r²SCAN+rVV10's error is 32%, which would miss. The 31 on bare oxides and graphite were 18% off, which passes (rev-vdW-DF2 was 29% off, and misses). The 20 prefactors of desorption were 1.5 decades off, mostly too high, which only just passes, but is no better than guessing one value for all. The 16 free-energy barriers to a first reaction on metals were 26% off, mostly too low, which misses (rev-vdW-DF2 was 26% off, mostly too low, and misses). The 14 free-energy barriers to a layer's decomposition on metals were 51% off, mostly too high, which misses, and is no better than guessing one value for all (rev-vdW-DF2 was 50% off, and misses). The worst was four times too high, in a perfect layer that left its fragments no free site, and 3 more layers gave no value. The 10 chances that a precursor reacts at a collision were 4.2 decades off, too high in 8, which misses, and is no better than guessing one value for all (rev-vdW-DF2 was 4.0 decades off, too high in 8, and misses). About half of those references are our estimates from the dose that saturates a face, whereas the calculation is for its best site. The 12 chances that H₂ or CH₄ reacts at a collision with a metal were 1.6 decades off, too high in 12, which passes (rev-vdW-DF2 was 1.0 decades off, too high in 10, and passes). The 43 full layers' densities were 27% off, which misses. On metals the outcome was right for 42 of 43 molecules that react on heating, and 18 of 27 that leave whole, which misses. Another 5 of its slowest cases hadn't ended. No rate was checked for a precursor of Mo, Ru or Hf, on a native oxide, or for any precursor on a layer. These are calculated steps on ideal slabs, and no forecast of whether or where a film grows, even where the methods agree. A rule that we built on such steps called 22 of 50 published cases of selective deposition rightly (44%), where always saying “no selectivity” gets 25."], "members": [{"member": "4H-SiC(0001), with one H on each top Si atom", "note": "Its binding on Ru(0001) has these doubts. The bound molecule comes within 2.3 Å of its periodic image, so its energy includes that contact. The bound molecule has a bond far longer than in the gas (Ru–C, by 114%), so it's only loosely called whole. Its binding, and the barriers that count from it, are those of a molecule that has already opened or partly come apart. Its binding on H-terminated SiC has these doubts. The bound molecule comes within 2.7 Å of its periodic image, so its energy includes that contact.", "r²SCAN+rVV10": -2.54, "rev-vdW-DF2": -2.08, "optB88-vdW": -1.74}, {"member": "4H-SiC(0001), with one OH on each top Si atom", "note": "Its binding on Ru(0001) has these doubts. The bound molecule comes within 2.3 Å of its periodic image, so its energy includes that contact. The bound molecule has a bond far longer than in the gas (Ru–C, by 114%), so it's only loosely called whole. Its binding, and the barriers that count from it, are those of a molecule that has already opened or partly come apart.", "r²SCAN+rVV10": -2.36, "rev-vdW-DF2": -2.0, "optB88-vdW": -1.6}, {"member": "AlN(0001), with NH₂ on three in four of the top Al atoms and NH₃ on the rest", "note": "Its binding on Ru(0001) has these doubts. The bound molecule comes within 2.3 Å of its periodic image, so its energy includes that contact. The bound molecule has a bond far longer than in the gas (Ru–C, by 114%), so it's only loosely called whole. Its binding, and the barriers that count from it, are those of a molecule that has already opened or partly come apart. Its binding on AlN has these doubts. The bound molecule comes within 2.6 Å of its periodic image, so its energy includes that contact.", "r²SCAN+rVV10": -2.34, "rev-vdW-DF2": -1.99, "optB88-vdW": -1.62}, {"member": "GaN(0001), with OH on three in four of the top Ga atoms and H₂O on the rest", "note": "Its binding on Ru(0001) has these doubts. The bound molecule comes within 2.3 Å of its periodic image, so its energy includes that contact. The bound molecule has a bond far longer than in the gas (Ru–C, by 114%), so it's only loosely called whole. Its binding, and the barriers that count from it, are those of a molecule that has already opened or partly come apart.", "r²SCAN+rVV10": -2.31, "rev-vdW-DF2": -2.03, "optB88-vdW": -1.63}, {"member": "aminated monoclinic HfO₂(001), with 3.8 bridging NH₂ and 3.8 bridging OH per nm²", "note": "Its binding on Ru(0001) has these doubts. The bound molecule comes within 2.3 Å of its periodic image, so its energy includes that contact. The bound molecule has a bond far longer than in the gas (Ru–C, by 114%), so it's only loosely called whole. Its binding, and the barriers that count from it, are those of a molecule that has already opened or partly come apart. Its binding on nitrided HfO₂ has these doubts. The bound molecule comes within 2.9 Å of its periodic image, so its energy includes that contact.", "r²SCAN+rVV10": -2.16, "rev-vdW-DF2": -1.89, "optB88-vdW": -1.5}, {"member": "amorphous Al₂O₃ with 7.2 F per nm²", "note": "Its binding on Ru(0001) has these doubts. The bound molecule comes within 2.3 Å of its periodic image, so its energy includes that contact. The bound molecule has a bond far longer than in the gas (Ru–C, by 114%), so it's only loosely called whole. Its binding, and the barriers that count from it, are those of a molecule that has already opened or partly come apart.", "r²SCAN+rVV10": -1.89, "rev-vdW-DF2": -1.56, "optB88-vdW": -1.22}, {"member": "amorphous Al₂O₃ with 7.2 OH per nm²", "note": "Its binding on Ru(0001) has these doubts. The bound molecule comes within 2.3 Å of its periodic image, so its energy includes that contact. The bound molecule has a bond far longer than in the gas (Ru–C, by 114%), so it's only loosely called whole. Its binding, and the barriers that count from it, are those of a molecule that has already opened or partly come apart. Its binding on Al₂O₃ has these doubts. One of the face's protons moved to, or well towards, another atom under the bound molecule. The binding includes that, and no barrier to it was searched for.", "r²SCAN+rVV10": -2.01, "rev-vdW-DF2": -1.71, "optB88-vdW": -1.28}, {"member": "amorphous HfO₂ with 6.7 F per nm²", "note": "Its binding on Ru(0001) has these doubts. The bound molecule comes within 2.3 Å of its periodic image, so its energy includes that contact. The bound molecule has a bond far longer than in the gas (Ru–C, by 114%), so it's only loosely called whole. Its binding, and the barriers that count from it, are those of a molecule that has already opened or partly come apart. Its binding on fluorinated HfO₂ has these doubts. The bound molecule comes within 2.7 Å of its periodic image, so its energy includes that contact.", "r²SCAN+rVV10": -1.71, "rev-vdW-DF2": -1.59, "optB88-vdW": -1.14}, {"member": "amorphous HfO₂ with 6.7 OH per nm²", "note": "Its binding on Ru(0001) has these doubts. The bound molecule comes within 2.3 Å of its periodic image, so its energy includes that contact. The bound molecule has a bond far longer than in the gas (Ru–C, by 114%), so it's only loosely called whole. Its binding, and the barriers that count from it, are those of a molecule that has already opened or partly come apart. Its binding on HfO₂ has these doubts. The bound molecule comes within 2.5 Å of its periodic image, so its energy includes that contact.", "r²SCAN+rVV10": -1.76, "rev-vdW-DF2": -1.54, "optB88-vdW": -1.08}, {"member": "amorphous Si₂N₂O with 1.7 NH₂, 3.4 OH and 3.4 NH per nm²", "note": "Its binding on Ru(0001) has these doubts. The bound molecule comes within 2.3 Å of its periodic image, so its energy includes that contact. The bound molecule has a bond far longer than in the gas (Ru–C, by 114%), so it's only loosely called whole. Its binding, and the barriers that count from it, are those of a molecule that has already opened or partly come apart.", "r²SCAN+rVV10": -2.19, "rev-vdW-DF2": -1.86, "optB88-vdW": -1.48}, {"member": "amorphous Si₃N₄ with 4.3 F and 4.3 NH per nm²", "note": "Its binding on Ru(0001) has these doubts. The bound molecule comes within 2.3 Å of its periodic image, so its energy includes that contact. The bound molecule has a bond far longer than in the gas (Ru–C, by 114%), so it's only loosely called whole. Its binding, and the barriers that count from it, are those of a molecule that has already opened or partly come apart. Its binding on fluorinated Si₃N₄ has these doubts. The bound molecule comes within 2.4 Å of its periodic image, so its energy includes that contact.", "r²SCAN+rVV10": -2.29, "rev-vdW-DF2": -1.94, "optB88-vdW": -1.55}, {"member": "amorphous Si₃N₄ with 4.3 NH₂ and 4.3 NH per nm²", "note": "Its binding on Ru(0001) has these doubts. The bound molecule comes within 2.3 Å of its periodic image, so its energy includes that contact. The bound molecule has a bond far longer than in the gas (Ru–C, by 114%), so it's only loosely called whole. Its binding, and the barriers that count from it, are those of a molecule that has already opened or partly come apart. Its binding on Si₃N₄ has these doubts. The bound molecule comes within 2.7 Å of its periodic image, so its energy includes that contact.", "r²SCAN+rVV10": -2.24, "rev-vdW-DF2": -1.9, "optB88-vdW": -1.55}, {"member": "amorphous Ta₂O₅ with 4.7 OH per nm²", "note": "Its binding on Ru(0001) has these doubts. The bound molecule comes within 2.3 Å of its periodic image, so its energy includes that contact. The bound molecule has a bond far longer than in the gas (Ru–C, by 114%), so it's only loosely called whole. Its binding, and the barriers that count from it, are those of a molecule that has already opened or partly come apart.", "r²SCAN+rVV10": -1.75, "rev-vdW-DF2": -1.51, "optB88-vdW": -1.08}, {"member": "amorphous TiO₂ with 4.1 OH per nm²", "note": "Its binding on Ru(0001) has these doubts. The bound molecule comes within 2.3 Å of its periodic image, so its energy includes that contact. The bound molecule has a bond far longer than in the gas (Ru–C, by 114%), so it's only loosely called whole. Its binding, and the barriers that count from it, are those of a molecule that has already opened or partly come apart.", "r²SCAN+rVV10": -1.89, "rev-vdW-DF2": -1.6, "optB88-vdW": -1.18}, {"member": "bare amorphous Al₂O₃", "note": "Its binding on Ru(0001) has these doubts. The bound molecule comes within 2.3 Å of its periodic image, so its energy includes that contact. The bound molecule has a bond far longer than in the gas (Ru–C, by 114%), so it's only loosely called whole. Its binding, and the barriers that count from it, are those of a molecule that has already opened or partly come apart. Its binding on bare Al₂O₃ has these doubts. The face has rearranged under the bound molecule, in that 1 of its Al–O bonds parted. The binding includes that, and no barrier to it was searched for.", "r²SCAN+rVV10": -1.53, "rev-vdW-DF2": -1.15, "optB88-vdW": -0.75}, {"member": "bare amorphous HfO₂", "note": "Its binding on Ru(0001) has these doubts. The bound molecule comes within 2.3 Å of its periodic image, so its energy includes that contact. The bound molecule has a bond far longer than in the gas (Ru–C, by 114%), so it's only loosely called whole. Its binding, and the barriers that count from it, are those of a molecule that has already opened or partly come apart. Its binding on bare HfO₂ has these doubts. The bound molecule comes within 2.7 Å of its periodic image, so its energy includes that contact.", "r²SCAN+rVV10": -1.65, "rev-vdW-DF2": -1.47, "optB88-vdW": -1.13}, {"member": "chlorinated monoclinic HfO₂(-111), with 2.3 terminal Cl and 6.9 bridging Cl per nm²", "note": "Its binding on Ru(0001) has these doubts. The bound molecule comes within 2.3 Å of its periodic image, so its energy includes that contact. The bound molecule has a bond far longer than in the gas (Ru–C, by 114%), so it's only loosely called whole. Its binding, and the barriers that count from it, are those of a molecule that has already opened or partly come apart.", "r²SCAN+rVV10": -2.43, "rev-vdW-DF2": -2.07, "optB88-vdW": -1.75}, {"member": "hydroxylated hexagonal La₂O₃(0001), with 10.0 OH per nm²", "note": "Its binding on Ru(0001) has these doubts. The bound molecule comes within 2.3 Å of its periodic image, so its energy includes that contact. The bound molecule has a bond far longer than in the gas (Ru–C, by 114%), so it's only loosely called whole. Its binding, and the barriers that count from it, are those of a molecule that has already opened or partly come apart.", "r²SCAN+rVV10": -2.15, "rev-vdW-DF2": -1.89, "optB88-vdW": -1.53}, {"member": "hydroxylated monoclinic HfO₂(-111), with 2.3 terminal OH and 2.3 bridging OH per nm²", "note": "Its binding on Ru(0001) has these doubts. The bound molecule comes within 2.3 Å of its periodic image, so its energy includes that contact. The bound molecule has a bond far longer than in the gas (Ru–C, by 114%), so it's only loosely called whole. Its binding, and the barriers that count from it, are those of a molecule that has already opened or partly come apart.", "r²SCAN+rVV10": -2.01, "rev-vdW-DF2": -1.84, "optB88-vdW": -1.46}, {"member": "hydroxylated monoclinic ZrO₂(-111), with 4.5 bridging OH per nm²", "note": "Its binding on Ru(0001) has these doubts. The bound molecule comes within 2.3 Å of its periodic image, so its energy includes that contact. The bound molecule has a bond far longer than in the gas (Ru–C, by 114%), so it's only loosely called whole. Its binding, and the barriers that count from it, are those of a molecule that has already opened or partly come apart.", "r²SCAN+rVV10": -2.06, "rev-vdW-DF2": -1.83, "optB88-vdW": -1.48}, {"member": "hydroxylated wurtzite ZnO(0001), with 5.6 bridging OH per nm²", "note": "Its binding on Ru(0001) has these doubts. The bound molecule comes within 2.3 Å of its periodic image, so its energy includes that contact. The bound molecule has a bond far longer than in the gas (Ru–C, by 114%), so it's only loosely called whole. Its binding, and the barriers that count from it, are those of a molecule that has already opened or partly come apart.", "r²SCAN+rVV10": -1.99, "rev-vdW-DF2": -1.85, "optB88-vdW": -1.43}, {"member": "methylated amorphous SiO₂ (a model of SiOCH), with 2.8 Si–CH₃ and 1.4 OH per nm²", "note": "Its binding on Ru(0001) has these doubts. The bound molecule comes within 2.3 Å of its periodic image, so its energy includes that contact. The bound molecule has a bond far longer than in the gas (Ru–C, by 114%), so it's only loosely called whole. Its binding, and the barriers that count from it, are those of a molecule that has already opened or partly come apart.", "r²SCAN+rVV10": -2.32, "rev-vdW-DF2": -1.93, "optB88-vdW": -1.53}, {"member": "β-Si₃N₄(0001) with 6.0 Cl and 6.0 NH per nm²", "note": "Its binding on Ru(0001) has these doubts. The bound molecule comes within 2.3 Å of its periodic image, so its energy includes that contact. The bound molecule has a bond far longer than in the gas (Ru–C, by 114%), so it's only loosely called whole. Its binding, and the barriers that count from it, are those of a molecule that has already opened or partly come apart.", "r²SCAN+rVV10": -2.59, "rev-vdW-DF2": -2.17, "optB88-vdW": -1.85}, {"member": "β-Si₃N₄(0001) with 6.0 OH and 6.0 NH per nm²", "note": "Its binding on Ru(0001) has these doubts. The bound molecule comes within 2.3 Å of its periodic image, so its energy includes that contact. The bound molecule has a bond far longer than in the gas (Ru–C, by 114%), so it's only loosely called whole. Its binding, and the barriers that count from it, are those of a molecule that has already opened or partly come apart.", "r²SCAN+rVV10": -2.26, "rev-vdW-DF2": -1.93, "optB88-vdW": -1.57}, {"member": "β-Si₃N₄(0001) with 6.0 Si–H and 6.0 NH per nm²", "note": "Its binding on Ru(0001) has these doubts. The bound molecule comes within 2.3 Å of its periodic image, so its energy includes that contact. The bound molecule has a bond far longer than in the gas (Ru–C, by 114%), so it's only loosely called whole. Its binding, and the barriers that count from it, are those of a molecule that has already opened or partly come apart.", "r²SCAN+rVV10": -2.41, "rev-vdW-DF2": -2.02, "optB88-vdW": -1.69}]}]}